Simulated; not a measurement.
{"material": "amorphous Lu₁O₁.₂₉N₀.₁₄ on monolayer MoS₂", "family": "amorphous insulators on monolayer channels", "design": {"channel": "MoS2", "host": "Lu", "guest": null, "share": 0.3, "nitrogen": 0.1}, "what": "one periodic stack of amorphous Lu₁O₁.₂₉N₀.₁₄ and monolayer MoS₂, with two interfaces", "formula": "Lu45Mo12H8N7O61S24", "method": "A stack is periodic, with one perfect trigonal prismatic sheet of 12 formula units between the two faces of a film of the insulator. The film was melted and quenched alone by the learned potential PET-MAD, with every mass set to 25 u, and four hydrogens on each face, which extra anions balance (two H₂O in an oxide). Restraints kept it within 21 Å, the anions apart, and each hydrogen on an anion near its face. That potential, with D3's dispersion, laid the sheet on the film and set the stack's height. Then r²SCAN+rVV10 relaxed its atoms for up to about eight steps at Γ, and r²SCAN at one other k-point lined up the sheet and the film's middle by the potentials at their atoms. The insulator's edges are medians over 6 cells of the glass alone, which PET-MAD quenched and r²SCAN relaxed. They are from PBE0 with 1/ε∞ of exact exchange, in one snapshot of PET-MAD's zero-point and 300 K vibrations. The sheet is cut from the 2H crystal, as r²SCAN+rVV10 relaxes that. Its edges are the free sheet's in HSE06, each moved as spin–orbit coupling moves r²SCAN's. The code is our DFT code, but for the crystal, the spin–orbit shifts and the glass's ε∞, which are VASP's.", "check_against_measurements": {"summary": "This method failed its check, against 20 barriers for holes by photoemission on MoS₂ and WS₂ of one or more layers. A change of insulator was 1.31 eV off (root mean square), where 0.5 was allowed and predicting no change gives 1.28. The values were 1.0 eV off, and the worst, one each of TiO₂ and ZnO, 2.5 eV. Three changes of channel on silica were 0.95 eV off, against 0.57. Six conduction edges by internal photoemission were from 0.4 eV too low to 1.4 eV too high. These figures are from before hydrogen was tethered to the anions in the melt. The channel's gap, which the barrier for electrons subtracts, is unchecked, as are the density, the permittivity and the bonds.", "properties": {}}, "caveats": ["The barriers rest on the dipoles of the film's faces, which the potential and the assumed amount of hydrogen set, and the standard errors leave that out. The potential feels no long-range field, and nothing keeps a film unpolarised. So a stack's barriers are for the film's middle, between faces whose own can differ by 2 eV. An insulator that is grown on a sheet may meet it quite differently, and its screening of the sheet's gap isn't included.", "A stack has a gap if r²SCAN gives it over 0.3 eV at its one k-point. The others are averaged in, and the mean is unsound if they are the majority.", "By our own rule, a cell is partly crystallised if its cations' strongest Bragg peak is over half a perfect crystal's. Glassy ones have 0.15 to 0.4 of it, and some lie between.", "The hybrid's gaps of these glasses can miss those of real films by about 2 eV either way. Silica's is 9.9 eV against a measured 8.9 (Afanas'ev and Stesmans, 2000).", "The quick quench leaves defects in some films, such as molecules of water, or silicon with under four anions."], "this_stack": {"electron_barrier_ev": null, "hole_barrier_ev": null, "r2scan_gap_at_one_k_point_ev": 0.045}, "mean_of_all_stacks": {"electron_barrier_ev": null, "hole_barrier_ev": null, "percent_with_a_gap": 25.0}, "partly_crystallised": false, "strongest_bragg_peak_of_the_cations": 0.236, "closest_pair_across_without_hydrogen": {"atoms": "S–O", "angstrom": 2.76}, "hydrogens_on_no_anion": 0, "oxygens_with_two_or_more_hydrogens": 0, "quench_ps": 15.0, "structure_from_learned_potential": {"lattice_angstrom": [[11.0, 0.0, 0.0], [-5.5, 9.526, 0.0], [0.0, 0.0, 24.486]], "sites_fractional": [["Mo", 0.1673, 0.6567, 0.0611], ["S", 0.8338, 0.3236, 0.9957], ["S", 0.8365, 0.3193, 0.1207], ["Mo", 0.3343, 0.9919, 0.0616], ["S", 0.0013, 0.6579, 0.9977], ["S", 0.0004, 0.6563, 0.1252], ["Mo", 0.1675, 0.1555, 0.0598], ["S", 0.836, 0.8232, 0.997], ["S", 0.8332, 0.8243, 0.124], ["Mo", 0.3324, 0.4871, 0.0585], ["S", 0.001, 0.1543, 0.9954], ["S", 0.0016, 0.1569, 0.1223], ["Mo", 0.5015, 0.823, 0.0602], ["S", 0.169, 0.494, 0.9955], ["S", 0.1676, 0.488, 0.1227], ["Mo", 0.5009, 0.3241, 0.06], ["S", 0.1672, 0.9881, 0.9975], ["S", 0.1674, 0.9914, 0.1251], ["Mo", 0.6684, 0.6562, 0.06], ["S", 0.3343, 0.3215, 0.9958], ["S", 0.3335, 0.3236, 0.1229], ["Mo", 0.8341, 0.9897, 0.0597], ["S", 0.5019, 0.6559, 0.9963], ["S", 0.4969, 0.6503, 0.1217], ["Mo", 0.6668, 0.1554, 0.059], ["S", 0.3335, 0.8249, 0.998], ["S", 0.3367, 0.8251, 0.1243], ["Mo", 0.8342, 0.4898, 0.0604], ["S", 0.4993, 0.1562, 0.9969], ["S", 0.5046, 0.1609, 0.1237], ["Mo", 0.0012, 0.8238, 0.0615], ["S", 0.6682, 0.49, 0.9965], ["S", 0.666, 0.4902, 0.124], ["Mo", 0.003, 0.3224, 0.058], ["S", 0.6668, 0.9888, 0.9959], ["S", 0.6677, 0.9911, 0.123], ["O", 0.0662, 0.8831, 0.774], ["Lu", 0.1023, 0.8839, 0.6837], ["Lu", 0.5627, 0.2183, 0.5473], ["Lu", 0.6409, 0.2578, 0.7841], ["O", 0.4612, 0.882, 0.4926], ["O", 0.6387, 0.6186, 0.6103], ["O", 0.1908, 0.802, 0.4529], ["Lu", 0.4073, 0.5425, 0.6139], ["O", 0.1369, 0.0477, 0.2939], ["O", 0.1187, 0.6988, 0.7097], ["O", 0.9032, 0.4604, 0.4315], ["Lu", 0.0128, 0.3516, 0.3996], ["Lu", 0.2309, 0.9292, 0.3048], ["N", 0.7236, 0.6156, 0.7259], ["O", 0.2471, 0.2885, 0.4936], ["Lu", 0.5296, 0.4979, 0.7711], ["Lu", 0.9553, 0.0293, 0.3328], ["N", 0.9637, 0.2074, 0.4719], ["O", 0.6729, 0.1405, 0.7149], ["O", 0.0583, 0.7231, 0.3304], ["Lu", 0.3915, 0.9969, 0.4389], ["O", 0.5522, 0.3274, 0.7243], ["O", 0.5079, 0.0595, 0.8217], ["N", 0.9599, 0.1985, 0.6052], ["O", 0.4966, 0.7681, 0.6544], ["Lu", 0.293, 0.9237, 0.7952], ["O", 0.7826, 0.5904, 0.3782], ["Lu", 0.9393, 0.0015, 0.5947], ["O", 0.248, 0.3415, 0.5977], ["O", 0.5414, 0.3621, 0.832], ["Lu", 0.8521, 0.5557, 0.3007], ["Lu", 0.398, 0.4695, 0.449], ["Lu", 0.5354, 0.8413, 0.5648], ["Lu", 0.7976, 0.2331, 0.6378], ["O", 0.3684, 0.4276, 0.7041], ["O", 0.6527, 0.086, 0.2723], ["O", 0.2444, 0.5353, 0.4164], ["Lu", 0.3542, 0.221, 0.6867], ["O", 0.6206, 0.1211, 0.4295], ["O", 0.4152, 0.8559, 0.334], ["O", 0.4746, 0.2781, 0.614], ["Lu", 0.1152, 0.3036, 0.6704], ["N", 0.4812, 0.4004, 0.3865], ["Lu", 0.7529, 0.089, 0.491], ["Lu", 0.6288, 0.6517, 0.3593], ["O", 0.945, 0.1284, 0.2528], ["O", 0.8352, 0.08, 0.8291], ["O", 0.9116, 0.911, 0.6759], ["Lu", 0.1104, 0.835, 0.5297], ["O", 0.0766, 0.0093, 0.5311], ["Lu", 0.6728, 0.4721, 0.6571], ["O", 0.0849, 0.7785, 0.6102], ["O", 0.8609, 0.1698, 0.354], ["O", 0.7674, 0.2499, 0.5397], ["O", 0.3576, 0.075, 0.5136], ["O", 0.4211, 0.5759, 0.3091], ["O", 0.7127, 0.3335, 0.3252], ["N", 0.0927, 0.5498, 0.541], ["Lu", 0.5179, 0.5504, 0.2403], ["Lu", 0.2755, 0.1855, 0.5611], ["Lu", 0.2608, 0.6202, 0.3294], ["O", 0.4109, 0.8399, 0.7561], ["N", 0.6357, 0.4186, 0.5033], ["Lu", 0.3157, 0.2497, 0.3329], ["O", 0.5975, 0.663, 0.445], ["Lu", 0.094, 0.344, 0.5397], ["Lu", 0.9305, 0.9756, 0.7659], ["O", 0.7098, 0.8806, 0.7544], ["Lu", 0.274, 0.6658, 0.4855], ["O", 0.8533, 0.4047, 0.8008], ["O", 0.7086, 0.6187, 0.2758], ["Lu", 0.2671, 0.5995, 0.8542], ["O", 0.1456, 0.5215, 0.7796], ["O", 0.1761, 0.7321, 0.8391], ["Lu", 0.9826, 0.7265, 0.4112], ["O", 0.7457, 0.9103, 0.5459], ["Lu", 0.0569, 0.574, 0.6331], ["O", 0.7948, 0.3985, 0.2302], ["Lu", 0.9809, 0.3105, 0.7864], ["Lu", 0.5651, 0.2333, 0.2563], ["Lu", 0.0836, 0.1118, 0.4505], ["O", 0.0461, 0.4474, 0.3163], ["Lu", 0.5876, 0.9131, 0.8126], ["Lu", 0.6842, 0.6404, 0.517], ["Lu", 0.8732, 0.2672, 0.2783], ["O", 0.2223, 0.5339, 0.6509], ["O", 0.4444, 0.3335, 0.2588], ["O", 0.2587, 0.7086, 0.2484], ["Lu", 0.6581, 0.3735, 0.4076], ["O", 0.0623, 0.185, 0.7458], ["O", 0.3897, 0.0274, 0.2441], ["O", 0.1125, 0.3743, 0.8655], ["O", 0.4285, 0.6135, 0.7985], ["O", 0.7252, 0.8787, 0.348], ["O", 0.8288, 0.4444, 0.6195], ["O", 0.588, 0.7824, 0.2257], ["O", 0.4674, 0.7906, 0.8823], ["O", 0.9642, 0.3591, 0.6957], ["O", 0.9899, 0.9212, 0.4044], ["O", 0.1316, 0.2282, 0.3755], ["O", 0.1687, 0.0875, 0.6388], ["Lu", 0.6425, 0.0122, 0.3545], ["Lu", 0.869, 0.474, 0.5152], ["Lu", 0.4932, 0.9724, 0.684], ["O", 0.9043, 0.695, 0.5031], ["O", 0.5731, 0.0454, 0.6037], ["Lu", 0.317, 0.6288, 0.7266], ["Lu", 0.0059, 0.6228, 0.7829], ["O", 0.3465, 0.0815, 0.3674], ["N", 0.4157, 0.6164, 0.5332], ["O", 0.328, 0.0177, 0.7099], ["Lu", 0.472, 0.8908, 0.2448], ["Lu", 0.696, 0.767, 0.6834], ["H", 0.8204, 0.4261, 0.1928], ["H", 0.1974, 0.6581, 0.2187], ["H", 0.0142, 0.13, 0.2286], ["H", 0.6886, 0.8378, 0.2284], ["H", 0.8613, 0.1009, 0.8669], ["H", 0.0961, 0.3217, 0.8986], ["H", 0.5308, 0.3561, 0.8709], ["H", 0.4638, 0.8431, 0.9132]]}, "structure_after_r2scan": {"lattice_angstrom": [[11.0, 0.0, 0.0], [-5.5, 9.526, 0.0], [0.0, 0.0, 24.486]], "sites_fractional": [["Mo", 0.2843, 0.7364, 0.054], ["S", 0.9503, 0.402, 0.99], ["S", 0.9525, 0.4033, 0.1174], ["Mo", 0.4489, 0.0707, 0.0549], ["S", 0.1187, 0.7372, 0.9902], ["S", 0.1176, 0.7367, 0.1171], ["Mo", 0.285, 0.2363, 0.0542], ["S", 0.9545, 0.9058, 0.9891], ["S", 0.9506, 0.9023, 0.1165], ["Mo", 0.4544, 0.5727, 0.0519], ["S", 0.1187, 0.2361, 0.9905], ["S", 0.1177, 0.2362, 0.1174], ["Mo", 0.6193, 0.9027, 0.0529], ["S", 0.283, 0.5696, 0.9893], ["S", 0.2869, 0.5695, 0.1165], ["Mo", 0.619, 0.4045, 0.0536], ["S", 0.2855, 0.0711, 0.9901], ["S", 0.283, 0.0705, 0.1185], ["Mo", 0.7864, 0.7367, 0.0512], ["S", 0.4519, 0.4027, 0.9898], ["S", 0.4531, 0.4077, 0.1173], ["Mo", 0.9514, 0.07, 0.0535], ["S", 0.62, 0.7383, 0.9877], ["S", 0.6234, 0.737, 0.114], ["Mo", 0.7845, 0.2366, 0.0541], ["S", 0.4509, 0.9063, 0.9922], ["S", 0.4523, 0.9025, 0.1178], ["Mo", 0.9518, 0.5693, 0.0533], ["S", 0.6169, 0.2358, 0.9908], ["S", 0.6158, 0.2363, 0.1176], ["Mo", 0.1197, 0.905, 0.0536], ["S", 0.7856, 0.5679, 0.9888], ["S", 0.7861, 0.5722, 0.1164], ["Mo", 0.1174, 0.4025, 0.0535], ["S", 0.7853, 0.0712, 0.9898], ["S", 0.7844, 0.0689, 0.1173], ["O", 0.0304, 0.8608, 0.7778], ["Lu", 0.0672, 0.862, 0.687], ["Lu", 0.5285, 0.2005, 0.551], ["Lu", 0.6065, 0.2372, 0.7883], ["O", 0.419, 0.8581, 0.4975], ["O", 0.6025, 0.5963, 0.6122], ["O", 0.1552, 0.781, 0.456], ["Lu", 0.3699, 0.5187, 0.6154], ["O", 0.1036, 0.019, 0.2939], ["O", 0.0857, 0.6781, 0.7135], ["O", 0.8659, 0.4329, 0.4339], ["Lu", 0.9739, 0.3259, 0.4005], ["Lu", 0.2003, 0.9015, 0.3042], ["N", 0.6786, 0.5902, 0.7283], ["O", 0.2103, 0.2663, 0.4954], ["Lu", 0.4905, 0.4722, 0.7744], ["Lu", 0.9233, 0.0043, 0.3336], ["N", 0.9261, 0.1824, 0.4726], ["O", 0.6344, 0.113, 0.7206], ["O", 0.0317, 0.6967, 0.3332], ["Lu", 0.3577, 0.975, 0.4425], ["O", 0.5122, 0.3006, 0.7286], ["O", 0.4708, 0.0403, 0.8269], ["N", 0.9195, 0.1716, 0.6078], ["O", 0.4567, 0.7455, 0.6576], ["Lu", 0.2588, 0.9042, 0.7987], ["O", 0.7517, 0.5658, 0.3782], ["Lu", 0.9015, 0.9755, 0.5984], ["O", 0.2087, 0.3181, 0.5996], ["O", 0.5168, 0.3486, 0.8373], ["Lu", 0.8227, 0.524, 0.3028], ["Lu", 0.3584, 0.4463, 0.4499], ["Lu", 0.4994, 0.8191, 0.5682], ["Lu", 0.7591, 0.2088, 0.6416], ["O", 0.3303, 0.4042, 0.7067], ["O", 0.6223, 0.0573, 0.2711], ["O", 0.2034, 0.5109, 0.4169], ["Lu", 0.3158, 0.1988, 0.6898], ["O", 0.5877, 0.0913, 0.4307], ["O", 0.3812, 0.8277, 0.3323], ["O", 0.4371, 0.2573, 0.6168], ["Lu", 0.0778, 0.2801, 0.6731], ["N", 0.4473, 0.3728, 0.3891], ["Lu", 0.7178, 0.0674, 0.4956], ["Lu", 0.5968, 0.6263, 0.3606], ["O", 0.9282, 0.1113, 0.2502], ["O", 0.7991, 0.0668, 0.8319], ["O", 0.8761, 0.8877, 0.6806], ["Lu", 0.0728, 0.8113, 0.5331], ["O", 0.0383, 0.985, 0.5335], ["Lu", 0.6316, 0.4476, 0.6601], ["O", 0.0465, 0.7534, 0.6135], ["O", 0.8286, 0.143, 0.3526], ["O", 0.7345, 0.2316, 0.5428], ["O", 0.3281, 0.0613, 0.5149], ["O", 0.3852, 0.5456, 0.3124], ["O", 0.6793, 0.3051, 0.3262], ["N", 0.0549, 0.5254, 0.5439], ["Lu", 0.4756, 0.5121, 0.2437], ["Lu", 0.2363, 0.1611, 0.5638], ["Lu", 0.2225, 0.5951, 0.3301], ["O", 0.3757, 0.8189, 0.7597], ["N", 0.6059, 0.3984, 0.5033], ["Lu", 0.2807, 0.2191, 0.3357], ["O", 0.5628, 0.6393, 0.4453], ["Lu", 0.0535, 0.3183, 0.542], ["Lu", 0.897, 0.9553, 0.769], ["O", 0.6772, 0.8612, 0.7576], ["Lu", 0.2357, 0.6418, 0.4878], ["O", 0.8199, 0.385, 0.8045], ["O", 0.6698, 0.5802, 0.2754], ["Lu", 0.2379, 0.5801, 0.8561], ["O", 0.1113, 0.5031, 0.7832], ["O", 0.1459, 0.714, 0.844], ["Lu", 0.9508, 0.7062, 0.4129], ["O", 0.7085, 0.8839, 0.5477], ["Lu", 0.0169, 0.5489, 0.6382], ["O", 0.7636, 0.3658, 0.2283], ["Lu", 0.9477, 0.2911, 0.7894], ["Lu", 0.5344, 0.2064, 0.2584], ["Lu", 0.0473, 0.0879, 0.4529], ["O", 0.0043, 0.4243, 0.3159], ["Lu", 0.5565, 0.8992, 0.8136], ["Lu", 0.6476, 0.621, 0.5191], ["Lu", 0.8446, 0.2377, 0.2764], ["O", 0.1837, 0.5098, 0.6536], ["O", 0.4041, 0.2972, 0.2602], ["O", 0.2237, 0.6816, 0.2466], ["Lu", 0.6279, 0.3485, 0.4098], ["O", 0.0298, 0.1648, 0.7495], ["O", 0.3593, 0.0006, 0.2411], ["O", 0.0814, 0.3566, 0.8692], ["O", 0.3935, 0.5901, 0.8003], ["O", 0.6911, 0.8514, 0.3445], ["O", 0.789, 0.4203, 0.6227], ["O", 0.5313, 0.7346, 0.219], ["O", 0.4396, 0.771, 0.883], ["O", 0.9265, 0.3356, 0.6992], ["O", 0.9566, 0.899, 0.4045], ["O", 0.0963, 0.2012, 0.3763], ["O", 0.1302, 0.0626, 0.6413], ["Lu", 0.6102, 0.9869, 0.3553], ["Lu", 0.8349, 0.4543, 0.5181], ["Lu", 0.4551, 0.95, 0.6869], ["O", 0.869, 0.6743, 0.5042], ["O", 0.5388, 0.0252, 0.6069], ["Lu", 0.2833, 0.6077, 0.7286], ["Lu", 0.9755, 0.6032, 0.7876], ["O", 0.3177, 0.0532, 0.3663], ["N", 0.3821, 0.5934, 0.534], ["O", 0.2901, 0.9948, 0.7134], ["Lu", 0.4397, 0.8626, 0.2454], ["Lu", 0.6588, 0.7447, 0.6867], ["H", 0.7903, 0.3974, 0.1913], ["H", 0.1587, 0.6305, 0.2178], ["H", 0.0077, 0.1087, 0.235], ["H", 0.6324, 0.7886, 0.2235], ["H", 0.8203, 0.0876, 0.8703], ["H", 0.0739, 0.297, 0.8992], ["H", 0.5137, 0.3498, 0.8765], ["H", 0.4301, 0.8295, 0.9102]]}, "definitions": "The barrier for holes is the channel's valence edge less the insulator's, and that for electrons is the insulator's conduction edge less the channel's. By our own rule, the glass's valence edge passes over one filled level for every 20 anions, which in oxides usually puts it 0.2 to 0.7 eV under the highest, and with nitrogen can put it further. Its conduction edge passes over up to as many empty levels that are spread over fewer than ten atoms.", "notes_on_the_results": {"why_null": "Most of this design's stacks have no gap, so charge can cross their interfaces and pin the line-up. The mean barriers are left null, as are those of each stack with no gap."}, "run_times": ["r²SCAN and HSE06 on the channel in our DFT code, 2 runs (3 to 12 atoms): 8 to 30 s each on 16 vCPUs (AMD EPYC, Intel Xeon).", "melt, quench and vibrations of the glass with PET-MAD, 6 runs (102 atoms): 1,807 to 3,813 s each on 4 vCPUs (AMD EPYC).", "r²SCAN relaxation of the glass in our DFT code, 6 runs (102 atoms): 217 to 695 s each on 16 vCPUs (AMD EPYC).", "levels of the glass in our DFT code, once with HSE06 and twice with dielectric-dependent PBE0, 6 runs (102 atoms): 584 to 1,230 s each on 16 vCPUs (AMD EPYC, Intel Xeon).", "melt and quench of the film with PET-MAD, 16 runs (121 atoms): 1,687 to 3,472 s each on 4 vCPUs (AMD EPYC).", "relaxation of the sheet on the film with PET-MAD and D3, 16 runs (157 atoms): 213 to 610 s each on 4 vCPUs (AMD EPYC, Intel Xeon).", "r²SCAN+rVV10 relaxation of the stack in our DFT code, 16 runs (157 atoms): 114 to 270 s each on 16 vCPUs (AMD EPYC, Intel Xeon)."]}